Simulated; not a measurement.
{"title": "H• breaking the Si–Si dimer bond of (*O)₂(*SiH)SiH, on Si(100)-(2×1), with one H on each dimer atom", "sort": "a radical's attack on a dimer bond", "process": "chemical etching, by neutral molecules or atoms in a vacuum, with no ions, light or solvent", "equation": "(*O)₂(*SiH)SiH + H(g) → (*O)₂SiH₂ + *SiH•", "notation": "A star marks an atom that is bound to the rest of the solid, a dot a dangling bond, and (g) one molecule or atom in the gas.", "surface": "Si(100)-(2×1), with one H on each dimer atom. An O atom was put into each of two of the reacting atom's bonds to the solid.", "molecules": ["H, hydrogen atom"], "series": [{"series": "A radical breaks one of a surface atom's bonds (the etchant: H; the surface: Si(100)-(2×1), with one H on each dimer atom; the site: 1; the atom's end groups: H; the atom's bonds to the solid: 3; the atom that the radical attacks: the reacting one; the O atoms in its back bonds: 2; the kind of bond: one to the solid)", "what_changes": "the bond", "here": "to *SiH (a dimer bond)"}, {"series": "A radical breaks one of a surface atom's bonds (the etchant: H; the surface: Si(100)-(2×1), with one H on each dimer atom; the site: 1; the bond: to *SiH (a dimer bond); the atom's end groups: H; the atom's bonds to the solid: 3; the atom that the radical attacks: the reacting one)", "what_changes": "the O atoms in its back bonds", "here": "2"}], "method": {"slab": "The slab was cut from the bulk crystal, with 7 atomic layers and an H-capped back. The lowest 2 layers and their H are held. For this record DFT relaxed all but the 32 held atoms of the slab's 82 (Si₅₆H₂₄O₂), in a periodic cell of 10.87 by 10.87 Å at 90° (1.18 nm²) that is 27.5 Å high.", "dft": "Plane-wave PAW DFT, with a cutoff of 540 eV (around which the plane waves fade out), a 2×2 mesh of k-points shifted from Γ by 0.5 and 0.5 of a step, Gaussian smearing of 0.01 eV and a dipole correction. Each gas is one molecule in a box, at the same cutoff. Structures were converged on r²SCAN+rVV10's own forces, to 0.03 eV/Å unless a doubt says otherwise, by our optimiser, in which a learned potential only chooses the next point. Each energy is then a single point with a search for lower electronic states, magnetic ones included. The values in HSE06-D3(BJ), rev-vdW-DF2, RPBE and ωB97M-V are such single points on r²SCAN+rVV10's structures, and not those methods' own minima or saddles. RPBE has no dispersion term, so can put a state that dispersion binds, as it does a large adsorbed molecule, far too high.", "search": "Paths were searched with the potential PET-MAD (PET-MAD-S 1.6, learned from r²SCAN without spin), with D3(BJ) added. From 1 choice of reacting atoms it relaxed 80 poses with the bonds half made, tried to climb from 11 of them to saddles, and drove the bonds from 26 other starts, and found 0 paths. The lowest paths, if any, were then tried in DFT. A lower path, or another reaction altogether, may exist. Any barrier between the gas and the path's start wasn't searched for in DFT. Beside those counts, a second search from 30 new starts, with another learned potential, offered DFT no further path. Paths that begin after some other reaction were refused. The lowest product was also sought by a second search, from new starts. Products with no other broken bond were also sought from every side of the bond. The searches for paths gave DFT none of this step. In a further try DFT led the etchant to the bond along 5 open lines, which PET-MAD had helped to choose. On a line, one of the etchant's atoms was held near points 0.2 Å apart while the rest relaxed roughly, and was then let go. Saddles were sought freely from the humps of any line that ended as asked. Of 5 starts, 5 gave the step's new bonds with no other change, and none took the etchant to another atom or bond. The path that is given came from that try.", "clusters": "A value “on a cluster” is the slab's in ωB97M-V, plus the named method's less ωB97M-V's on H11O2Si4, which is cut from each structure around the reacting atoms, with H on its 8 cut bonds. A gas is its own cluster. Those runs are the DFT code's, all-electron and scalar-relativistic, with the functionals in x2c-TZVPPall with added diffuse functions, and with no counterpoise correction. CCSD(T) is on restricted Hartree–Fock orbitals, with a frozen core and frozen natural orbitals, in x2c-TZVPPall, and MP2 adds the step to x2c-QZVPPall with diffuse functions, without extrapolating. Whatever the cluster leaves out, such as most of a molecule's binding by dispersion, stays the hybrid's. As a test of the cut, the change from r²SCAN+rVV10 to ωB97M-V in the reaction energy differs by 0.04 eV between cluster and slab, or 3% of that value.", "zero_point_terms": "They are harmonic, from the vibrations of 9 atoms at and around the reacting bonds, with all the others held.", "warnings": "The optimiser's points go through the program's interface for dynamics, which can warn of a trajectory's energy whenever the search jumps to an unrelated structure. A real change of electronic state at a given structure shows against its single point, and is then listed as a doubt."}, "known_errors": ["For five abstractions of H from silanes and germane by H or Br atoms in the gas, whose measured activation energies are 0.03 to 0.22 eV, r²SCAN+rVV10 and HSE06-D3(BJ) gave no barrier, and CCSD(T) on r²SCAN+rVV10's paths was 67% too low, so all missed our mark. The highest step of one atom's removal didn't predict the measured activation energies of eight whole etches of Si and SiO₂, and missed our mark. Three of those, all by halogens or their atoms, had a stage for which no path to a stable product was found, and the other five were off by 0.8 eV on average (about 80%).", "In a random 44 steps with a whole barrier, a harder search from another seed moved that by a mean 0.04 eV (3%), and lowered no highest saddle by over 0.05 eV, but in two it found only a barrier 0.3 or 0.5 eV (5 or 48%) higher. Of eight with a partial or stray path, it lowered one by 1.05 eV (75% of those barriers' mean). Of 11 with no barrier, it gave a saddle in one. ", "Energies are electronic ones, extrapolated to no smearing, with no zero-point, thermal or entropy terms and no spin–orbit coupling. They hold for this slab and coverage, and the slab's size wasn't varied for this case."], "doubts": ["Semilocal DFT spreads an unpaired electron too widely, which usually lowers a radical's barriers, and can remove them.", "This is the flat monohydride, whereas a wafer that was last cleaned in HF is rougher and richer in H."], "reacting_bonds": {"mechanism_searched": "The radical binds to the reacting Si atom, and the bond parts. An attack on the bond's other atom is another step.", "site_and_mechanism": "directly", "bonds_to_form": ["Si49–H83"], "bonds_to_break": ["Si49–Si52"]}, "outcome": "No barrier was found along this path. DFT followed it to the reacted state. It starts 0.06 eV below the reactants apart, with the gas's nearest atom 2.4 Å from one of the surface's. The etchant was led in along one line, and was let go 1.7 Å from the atom at which it was aimed. From any point to a later one the energy rose by no more than 0.01 eV. A free etchant may well be drawn to another atom first.", "values": [{"quantity": "barrier from the path's start to its end", "definition": "No saddle was found, in r²SCAN+rVV10. The other methods didn't test that.", "eV": {"r²SCAN+rVV10": 0.0}}, {"quantity": "reaction energy", "definition": "The energy of the path's end less that of the reactants apart. It's negative where the step releases energy. The product is the minimum in which this path ends, and may not be the lowest.", "eV": {"r²SCAN+rVV10": -1.52, "CCSD(T) on a cluster": -1.48, "HSE06-D3(BJ)": -1.41, "rev-vdW-DF2": -1.59, "RPBE": -1.36, "ωB97M-V": -1.46}, "agreement": "The slab's 4 methods with dispersion agree on the sign, and span 0.18 eV, or 12% of r²SCAN+rVV10's value. RPBE, without dispersion, has the same sign as r²SCAN+rVV10.", "zero_point_term_to_add_eV": {"r²SCAN+rVV10": 0.19}}], "notes": ["A separate search over sites and conformers found no product of this equation alone that lies more than 0.05 eV below this path's."], "states": {"about": "All of these are r²SCAN+rVV10's, unless a key names another method. An atom's number is its place in the cell, and a bonded neighbour is any atom within about 1.3 times the sum of the covalent radii, which at a saddle can be a mere contact. Energies count from the surface before the step, with any arriving gas far away. Stiff vibrations are the harmonic ones above 1300 cm⁻¹, of the atoms around the reacting bonds alone. Bader's charges are left out where their basins were doubtful, and on a slab with covalent bonds between like atoms, where their signs can mislead. Löwdin's are on another scale, and are too positive by the electrons that their orbitals miss, as their mean shows. Atoms' moments are Hirshfeld's. A slab's gap and edges are those of the whole thin slab at its k-points, surface states and underside included, so they aren't the material's own. Those points omit Γ, so they can overstate even the slab's gap, and serve only to compare states. The dipole is the whole cell's, and is positive where its positive end is on top.", "in_order": [{"state": "the surface before the step", "is": "a minimum", "lengths_Å": {"Si49–Si52": 2.4}, "stiff_vibrations_per_cm": [2149, 2225], "bonded_neighbours_Å": {"Si49": "H73 1.48, O81 1.62, O82 1.62, Si52 2.40", "Si52": "H76 1.49, Si44 2.36, Si43 2.36, Si49 2.40"}, "loewdin_charges_e": {"Si49": 1.2, "Si52": 0.05, "mean of all atoms": 0.04}, "gap_eV": {"r²SCAN+rVV10": 1.77, "HSE06-D3(BJ)": 2.23}, "band_edges_from_the_vacuum_eV": {"r²SCAN+rVV10": {"highest_filled": -5.24, "lowest_empty": -3.47}, "HSE06-D3(BJ)": {"highest_filled": -5.51, "lowest_empty": -3.28}}, "dipole_e_Å": 0.0}, {"state": "the arriving gas", "is": "an atom of H", "bonded_neighbours_Å": {"H83": "none"}, "loewdin_charges_e": {"H83": 0.0, "mean of all atoms": 0.0}, "moments_muB": {"molecule": 1.0, "H83": 1.0}}, {"state": "the path's start", "is": "no minimum, but the outer end of the line along which the etchant was led", "energy_eV": -0.06, "lengths_Å": {"Si49–H83": 3.31, "Si49–Si52": 2.4}}, {"state": "the path's end", "is": "a minimum", "energy_eV": -1.52, "lengths_Å": {"Si49–H83": 1.48, "Si49–Si52": 4.12}, "stiff_vibrations_per_cm": [2137, 2233, 2238], "bonded_neighbours_Å": {"Si49": "H83 1.48, H73 1.48, O81 1.62, O82 1.62", "Si52": "H76 1.50, Si44 2.32, Si43 2.33", "H83": "Si49 1.48"}, "loewdin_charges_e": {"Si49": 1.3, "Si52": 0.14, "H83": -0.12, "mean of all atoms": 0.04}, "moments_muB": {"cell": 1.0, "Si52": 0.63}, "gap_eV": {"r²SCAN+rVV10": 1.33, "HSE06-D3(BJ)": 1.7}, "dipole_e_Å": 0.06}]}, "structures": {"about": "Positions in Å of the reacting groups and the atoms that hold them, with the vacuum along +z. The minima and saddles are r²SCAN+rVV10's. The slab is periodic in its plane, so two bonded atoms may be printed a cell apart.", "the path's start": "Si43 4.00 1.43 13.75; Si44 6.72 4.16 13.75; Si49 3.45 4.71 15.72; Si52 5.07 3.08 15.05; H73 3.36 4.79 17.20; H76 5.66 2.49 16.28; O81 1.96 4.42 15.13; O82 3.74 6.19 15.14; H83 5.46 5.15 18.31", "the path's end": "Si43 4.01 1.38 13.74; Si44 6.74 4.14 13.76; Si49 2.58 5.56 16.00; Si52 5.40 2.73 15.04; H73 1.30 5.98 16.62; H76 6.20 1.91 16.00; O81 2.37 4.34 14.96; O82 3.12 6.77 15.08; H83 3.57 5.15 17.02"}, "run_times": ["relaxations with the learned potential PET-MAD and D3(BJ) (82 atoms): 89 s on 8 vCPUs (AMD EPYC).", "r²SCAN+rVV10 relaxation, with the learned potential PET-MAD choosing the steps, 11 runs (82 to 83 atoms): 31 to 1,697 s each on 16 vCPUs (AMD EPYC, Intel Xeon).", "r²SCAN+rVV10 single point, with a search for lower electronic states, 13 runs (82 to 83 atoms): 45 to 374 s each on 16 vCPUs (AMD EPYC, Intel Xeon).", "search for the step's paths with the learned potential PET-MAD and D3(BJ), 2 runs (83 atoms): 762 to 2,103 s each on 16 vCPUs (AMD EPYC, Intel Xeon).", "starts for a second search with the learned potential PET-MAD and D3(BJ), 2 runs (83 atoms): 115 to 162 s each on 8 vCPUs (AMD EPYC).", "searches for saddles and their ends with a learned potential, and not DFT, 2 runs (83 atoms): 33 to 46 s each on one shared H100.", "search for the lowest product with the learned potential PET-MAD and D3(BJ), 2 runs (83 atoms): 131 to 191 s each on 16 vCPUs (AMD EPYC, Intel Xeon).", "r²SCAN+rVV10 relaxation of a molecule in the DFT code, with the learned potential PET-MAD choosing the steps (1 atoms): 45 s on 8 vCPUs (Intel Xeon).", "r²SCAN+rVV10 single point of a molecule in the DFT code, with a search for lower electronic states (1 atoms): 28 s on 8 vCPUs (AMD EPYC).", "rev-vdW-DF2 single point of a molecule in the DFT code, with a search for lower electronic states (1 atoms): 44 s on 8 vCPUs (Intel Xeon).", "RPBE single point of a molecule in the DFT code, with a search for lower electronic states (1 atoms): 71 s on 8 vCPUs (Intel Xeon).", "HSE06-D3(BJ) single point of a molecule in the DFT code, with a search for lower electronic states (1 atoms): 74 s on 8 vCPUs (Intel Xeon).", "ωB97M-V single point of a molecule in the DFT code, with a search for lower electronic states (1 atoms): 35 s on 8 vCPUs (AMD EPYC).", "rev-vdW-DF2 single point, with a search for lower electronic states, 5 runs (82 to 83 atoms): 45 to 113 s each on 16 vCPUs (AMD EPYC, AMD EPYC 9755, Intel Xeon).", "RPBE single point, with a search for lower electronic states, 5 runs (82 to 83 atoms): 45 to 71 s each on 16 vCPUs (Intel Xeon, Intel Xeon 6975P-C).", "HSE06-D3(BJ) single point, with a search for lower electronic states, 5 runs (82 to 83 atoms): 264 to 559 s each on 16 vCPUs (AMD EPYC, AMD EPYC 9755, Intel Xeon).", "ωB97M-V single point, with a search for lower electronic states, 4 runs (82 to 83 atoms): 1,220 to 1,841 s each on 16 vCPUs (AMD EPYC, AMD EPYC 9755, Intel Xeon).", "r²SCAN+rVV10 force constants by finite differences in the DFT code, 6 runs (82 to 83 atoms): 296 to 1,540 s each on 16 vCPUs (AMD EPYC, AMD EPYC 9755, Intel Xeon).", "r²SCAN+rVV10 force constants by finite differences in the DFT code (1 atoms): 167 s on 8 vCPUs (Intel Xeon).", "search for open lines to the bond with the learned potential PET-MAD and D3(BJ) (83 atoms): 526 s on 16 vCPUs (AMD EPYC).", "r²SCAN+rVV10 search for a direct attack in the DFT code, with the learned potential PET-MAD choosing the steps, 5 runs (83 atoms): 707 to 5,766 s each on 16 vCPUs (AMD EPYC, Intel Xeon).", "first guesses at the step's saddles with the learned potential PET-MAD and D3(BJ) (83 atoms): 159 s on 16 vCPUs (AMD EPYC).", "relaxations with a learned potential, and not DFT (83 atoms): 13 s on one shared H100.", "checks of the proposed structures with the learned potential PET-MAD and D3(BJ) (83 atoms): 17 s on 8 vCPUs (AMD EPYC).", "search for an intact product with the learned potential PET-MAD and D3(BJ) (83 atoms): 509 s on 16 vCPUs (AMD EPYC).", "single points of a molecule or a capped cluster in HSE06-D3(BJ), ωB97M-V, r²SCAN+rVV10, in a triple-zeta basis, in the DFT code, 3 runs (1 to 17 atoms): 4 to 12 s each on 8 vCPUs (AMD EPYC).", "CCSD(T) of a molecule or a capped cluster in a triple-zeta basis, with MP2 in a quadruple-zeta one, in the DFT code, 2 runs (16 to 17 atoms): 46 to 303 s each on 16 vCPUs (Intel Xeon).", "CCSD(T) of a molecule or a capped cluster in a triple-zeta basis, with MP2 in a quadruple-zeta one, in the DFT code (1 atoms): 3 s on 8 vCPUs (AMD EPYC)."]}